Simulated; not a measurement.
{"material": "amorphous Si₆₉P₂₁Sr₁₀ oxide", "family": "silicate glasses and oxynitrides", "design": {"base": "Si", "second": "P", "second_percent": 21, "third": "Sr", "third_percent": 10, "fourth": null, "fourth_percent": 0, "nitrogen": 0}, "nominal_atomic_percent": {"O": 66.72, "P": 6.99, "Si": 22.96, "Sr": 3.33}, "method": "One cell of this glass, which learned potentials quenched from the melt and DFT then relaxed. One cell's values scatter about the glass's. Springs kept the hot anions from pairing. So fast a quench leaves more disorder than a real glass has, and the composition may really crystallise or unmix. VASP then calculated the cells in r²SCAN+rVV10 at one k-point, without spin. A cell counts as relaxed if no force is over 0.15 eV/Å. A learned potential proposes how the ions follow a strain or a field, and directions in which it slides are pinned. That can leave one cell's modulus a fifth too high. The moduli are Voigt's averages, an upper bound. Neighbours are counted within 1.32 times the cation's usual distance to its three nearest anions, and their means are over the cations. The mean bond length averages each kind of bond's median. The formation energy is from the elements' crystals and molecules, whose runs had their own cutoff and k-meshes, with no correction. The electrons' responses are plain r²SCAN's. The spectrum is of independent electrons on a finer mesh, with the empty bands raised by HSE06's shift. Tauc's line is fitted where α is 30,000 to 200,000 per cm, and no gap is given where it ends well below the cells' lowest transitions. The index is at 633 nm, from ε∞ in a finite field, with that spectrum's dispersion.", "check_against_measurements": {"summary": "Against measurements on dense films and bulk glasses of oxides and oxynitrides, this method's mean error, and its root-mean-square error in a change, were: density 1% low and 5% (45 cases); Young's modulus 18% low and 21% (29 cases); index 1% high and 3% (34 cases); dielectric constant κ 3% low and 37% (76 cases); Tauc gap 13% low and 23% (31 cases, and 1 with no value). Over amorphous materials of all sorts, they were 1% high and 2% for 50 bond lengths, and 1% high and 13% for 53 coordination numbers. No formation energy or thermal conductivity was compared.", "properties": {"density": {"bar": "met", "least_change_taken_as_resolved": "12%"}, "Young's modulus": {"bar": "missed, with an error in a change of 21% (23% among films), against a bar of 11% and 64% for predicting no change", "least_change_taken_as_resolved": "26%"}, "refractive index": {"bar": "missed, with an error in a change of 4.1% among films, against a bar of 3.5% and 19% for predicting no change", "least_change_taken_as_resolved": "7%"}, "dielectric constant κ": {"bar": "missed, with an error in a change of 37% (45% among films), against a bar of 15% and 90% for predicting no change", "least_change_taken_as_resolved": "45%"}, "Tauc gap": {"bar": "missed, with an error in a change of 23%, against a bar of 9% and 39% for predicting no change", "least_change_taken_as_resolved": "26%"}, "mean bond length": {"bar": "missed, with an error in a change of 2.7% among films, against a bar of 2% and 22% for predicting no change", "least_change_taken_as_resolved": "4%"}, "mean coordination number": {"bar": "missed, with an error in a change of 13% (15% among films), against a bar of 10% and 69% for predicting no change", "least_change_taken_as_resolved": "17%"}}}, "atoms_in_the_cell": {"O": 66, "P": 6, "Si": 24, "Sr": 3}, "density_g_per_cm3": 2.403, "youngs_modulus_gpa": 51.565, "mean_coordination": 4.152, "mean_bond_length_angstrom": 1.711, "formation_energy_ev_per_atom": -2.881, "bulk_modulus_gpa": 33.741, "shear_modulus_gpa": 20.704, "failures": [], "structure_from_the_learned_potential": {"cubic_cell_side_angstrom": 11.459, "positions_angstrom": {"O": [[2.631, 1.025, 4.442], [3.069, 10.597, 2.487], [6.122, 9.391, 0.776], [11.304, 3.301, 7.759], [6.42, 10.25, 5.931], [10.684, 1.62, 5.831], [11.27, 0.465, 11.321], [8.792, 9.943, 7.019], [6.793, 1.314, 1.488], [9.343, 5.357, 1.994], [9.396, 1.608, 0.864], [7.013, 0.149, 8.105], [0.453, 6.952, 3.889], [6.612, 2.817, 3.609], [3.823, 10.232, 4.92], [1.658, 4.899, 10.037], [2.381, 7.101, 10.805], [0.972, 9.229, 5.027], [6.805, 8.738, 9.74], [6.751, 9.861, 3.315], [8.068, 7.536, 7.747], [1.242, 1.09, 7.459], [9.184, 4.613, 8.749], [4.658, 6.461, 0.403], [4.332, 5.564, 6.306], [5.748, 1.933, 9.564], [7.729, 0.513, 10.634], [4.048, 3.087, 5.376], [8.341, 10.633, 1.379], [2.667, 4.004, 0.857], [7.982, 7.952, 2.023], [3.64, 1.188, 8.106], [10.175, 7.752, 6.201], [5.542, 7.082, 8.116], [7.442, 5.322, 3.943], [3.21, 6.227, 8.602], [1.45, 3.034, 5.654], [1.989, 0.341, 9.739], [2.796, 7.893, 4.025], [4.969, 0.724, 3.37], [3.227, 8.324, 1.286], [4.659, 3.59, 7.902], [0.079, 9.991, 9.473], [4.304, 8.586, 10.514], [3.497, 8.022, 6.595], [0.806, 6.925, 8.82], [4.704, 2.965, 1.916], [0.836, 2.591, 10.868], [2.535, 10.42, 7.661], [9.997, 5.781, 10.995], [7.875, 8.271, 5.176], [1.641, 10.122, 0.233], [8.272, 4.314, 11.411], [8.745, 3.226, 5.033], [7.412, 6.245, 9.888], [2.608, 3.402, 3.25], [8.157, 0.71, 5.741], [10.672, 3.611, 0.758], [9.964, 2.396, 9.929], [5.306, 8.143, 4.727], [1.037, 8.928, 2.527], [5.41, 10.894, 10.104], [6.428, 3.939, 5.985], [8.871, 2.367, 7.553], [2.636, 1.55, 1.479], [3.368, 2.949, 10.068]], "P": [[3.118, 2.877, 1.853], [1.218, 8.223, 3.952], [2.354, 0.294, 8.245], [1.941, 6.304, 9.495], [3.718, 7.55, 0.062], [9.666, 4.724, 0.704]], "Si": [[4.351, 2.412, 8.939], [9.876, 3.146, 8.54], [8.119, 0.665, 0.754], [5.707, 9.438, 10.691], [2.083, 3.521, 10.836], [6.522, 0.515, 9.591], [5.797, 1.883, 2.607], [8.795, 8.368, 6.558], [0.452, 2.266, 6.664], [2.193, 9.594, 1.61], [8.678, 5.29, 10.088], [10.739, 2.021, 11.337], [2.673, 2.614, 4.694], [3.616, 11.372, 3.781], [3.794, 8.623, 5.088], [7.6, 11.017, 6.737], [6.576, 9.151, 4.743], [9.105, 1.987, 5.996], [7.313, 3.899, 4.605], [6.934, 7.414, 8.841], [0.765, 10.899, 10.532], [7.38, 9.411, 1.863], [4.161, 6.761, 7.366], [4.882, 4.037, 6.374]], "Sr": [[6.752, 5.896, 1.723], [0.508, 8.942, 7.42], [9.517, 6.838, 3.892]]}}, "structure_relaxed_by_dft": {"cubic_cell_side_angstrom": 11.462, "positions_angstrom": {"O": [[2.633, 1.009, 4.44], [3.149, 10.604, 2.477], [6.125, 9.371, 0.756], [11.319, 3.259, 7.779], [6.413, 10.251, 5.928], [10.663, 1.606, 5.835], [11.293, 0.474, 11.364], [8.783, 9.969, 7.028], [6.764, 1.289, 1.476], [9.319, 5.302, 2.039], [9.371, 1.598, 0.858], [6.982, 0.161, 8.102], [0.474, 6.975, 3.858], [6.599, 2.919, 3.511], [3.844, 10.227, 4.93], [1.641, 4.91, 10.015], [2.421, 7.061, 10.825], [1.013, 9.225, 5.043], [6.804, 8.758, 9.704], [6.716, 9.864, 3.296], [8.049, 7.546, 7.696], [1.241, 1.042, 7.433], [9.247, 4.635, 8.785], [4.687, 6.463, 0.429], [4.345, 5.561, 6.3], [5.729, 1.938, 9.583], [7.708, 0.485, 10.632], [4.027, 3.095, 5.36], [8.329, 10.626, 1.38], [2.623, 3.983, 0.848], [7.976, 7.943, 2.037], [3.624, 1.201, 8.103], [10.204, 7.786, 6.204], [5.549, 7.034, 8.152], [7.443, 5.38, 4.003], [3.198, 6.221, 8.597], [1.43, 3.009, 5.649], [1.98, 0.372, 9.738], [2.82, 7.886, 4.037], [4.992, 0.761, 3.421], [3.249, 8.326, 1.281], [4.66, 3.587, 7.891], [0.093, 10.014, 9.488], [4.314, 8.558, 10.509], [3.527, 8.021, 6.615], [0.82, 6.979, 8.863], [4.647, 2.915, 1.873], [0.791, 2.617, 10.824], [2.569, 10.41, 7.699], [10.023, 5.774, 11.067], [7.916, 8.32, 5.147], [1.685, 10.143, 0.232], [8.281, 4.313, 11.419], [8.735, 3.216, 4.989], [7.472, 6.279, 9.889], [2.582, 3.375, 3.232], [8.129, 0.727, 5.744], [10.659, 3.582, 0.789], [9.925, 2.368, 9.928], [5.33, 8.13, 4.74], [1.089, 8.971, 2.547], [5.381, 10.894, 10.102], [6.42, 3.889, 5.965], [8.856, 2.418, 7.535], [2.559, 1.529, 1.464], [3.347, 2.964, 10.057]], "P": [[3.067, 2.845, 1.832], [1.251, 8.235, 3.954], [2.356, 0.29, 8.25], [1.947, 6.314, 9.502], [3.742, 7.539, 0.073], [9.661, 4.697, 0.744]], "Si": [[4.34, 2.421, 8.938], [9.879, 3.144, 8.547], [8.099, 0.649, 0.748], [5.706, 9.435, 10.673], [2.05, 3.528, 10.813], [6.496, 0.515, 9.593], [5.784, 1.899, 2.587], [8.814, 8.398, 6.547], [0.444, 2.232, 6.664], [2.241, 9.618, 1.609], [8.719, 5.311, 10.119], [10.719, 2.013, 11.337], [2.656, 2.602, 4.685], [3.65, 11.374, 3.796], [3.818, 8.616, 5.105], [7.581, 11.031, 6.741], [6.586, 9.159, 4.733], [9.087, 1.998, 5.984], [7.31, 3.922, 4.59], [6.954, 7.418, 8.828], [0.782, 10.918, 10.554], [7.369, 9.401, 1.858], [4.175, 6.744, 7.378], [4.877, 4.027, 6.361]], "Sr": [[6.74, 5.892, 1.774], [0.524, 8.961, 7.436], [9.538, 6.842, 3.897]]}}, "run_times": ["melt and quench on the learned potential PET-MAD-S 1.6 (with VASP's single points, to correct its pressure), 6 runs (98 to 103 atoms): 5,105 to 10,872 s each on 4 vCPUs (AMD EPYC).", "r²SCAN+rVV10 relaxation in VASP, 6 runs (98 to 103 atoms): 300 to 1,585 s each on 16 vCPUs (AMD EPYC).", "r²SCAN response to a field in VASP, 4 runs (98 to 103 atoms): 832 to 1,984 s each on 16 vCPUs (AMD EPYC, Intel Xeon).", "r²SCAN+rVV10 force constants in VASP, 4 runs (98 to 103 atoms): 530 to 1,052 s each on 16 vCPUs (AMD EPYC, Intel Xeon).", "r²SCAN+rVV10 elastic constants in VASP, 6 runs (98 to 103 atoms): 644 to 1,401 s each on 16 vCPUs (AMD EPYC, Intel Xeon).", "HSE06 levels in VASP, 4 runs (98 to 103 atoms): 142 to 163 s each on 16 vCPUs (AMD EPYC, Intel Xeon).", "r²SCAN optical spectrum in VASP, 4 runs (98 to 103 atoms): 358 to 668 s each on 16 vCPUs (AMD EPYC, Intel Xeon).", "r²SCAN response to a field in VASP (again, by damped steps, as the Born charges had missed their sum rule) (103 atoms): 1,813 s on 16 vCPUs (AMD EPYC)."]}